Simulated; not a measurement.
{"formula": "Cs2Te2", "space_group": "P-62m", "property": "relaxed structure and formation energy", "method": {"name": "r²SCAN+rVV10", "program": "dft"}, "notes": ["A learned potential took the relaxation's first steps, and DFT finished it. No distortion of lower symmetry was looked for, except any that an order of spins or orbitals brings, so the crystal may be unstable against one.", "The values with spin–orbit coupling rest on a further run, with no atom moved. All the others leave it out.", "The hull is built from a list of measured and predicted phases of these elements, in the same method. Most of those were relaxed by a learned potential and then loosely by DFT, which in a few left the potential's cell as it was.", "A label such as Cs1 counts that element's sites, in the structure's order.", "The formation energy is relative to bcc Cs and trigonal Te.", "Without spin–orbit coupling, a narrow gap in r²SCAN+rVV10 of a compound of Sb, Te, Hg or Tl can be too wide as well as too narrow.", "With spin–orbit coupling a gap in r²SCAN+rVV10 is usually too narrow, so it needn't be nearer the real one than the gap without."], "structure": {"cell": {"a": 10.465, "c": 6.624}, "sites": [["Cs", "3f", 0.3206, 0, 0], ["Cs", "3g", 0.6545, 0, 0.5], ["Te", "2e", 0, 0, 0.2895], ["Te", "4h", "1/3", "2/3", 0.2115]], "relaxed_in": "r²SCAN+rVV10", "before_relaxation": {"source": "a calculated one from the Alexandria database", "space_group": "P-62m", "cell": {"a": 10.63, "c": 6.735}, "sites": [["Cs", "3f", 0.3212, 0, 0], ["Cs", "3g", 0.6551, 0, 0.5], ["Te", "2e", 0, 0, 0.2907], ["Te", "4h", "1/3", "2/3", 0.2102]]}}, "values": {"formation_energy_eV_per_atom": -1.056, "energy_above_hull_meV_per_atom": 47, "cohesive_energy_eV_per_atom": 2.7, "band_gap_eV": 0.82, "gap_is_direct": false, "least_direct_gap_eV": 1.18, "density_g_per_cm3": 4.13, "volume_Å3_per_atom": 52.35, "magnetic_order": "none", "formation_energy_with_spin_orbit_eV_per_atom": -1.053, "band_gap_with_spin_orbit_eV": 0.68, "least_direct_gap_with_spin_orbit_eV": 1.02, "dimensions_of_bonding": 3, "is_polar": false, "nearest_neighbours_Å": {"Te–Te": 2.79, "Cs–Te": 3.82}, "neighbours": {"Cs1": "6 Te (4 at 3.82 and 2 at 3.86 Å)", "Cs2": "6 Te (2 at 3.87 and 4 at 3.92 Å)", "Te1": "1 Te at 2.79 Å and 6 Cs (3 at 3.86 and 3 at 3.87 Å)", "Te2": "1 Te at 2.80 Å and 6 Cs (3 at 3.82 and 3 at 3.92 Å)"}, "lowest_mixture_of_other_formulas": [{"formula": "Cs2Te3", "space_group": "Cmc2_1", "share_of_atoms": 0.556, "formation_energy_eV_per_atom": -0.924, "structure_is_from": "the Materials Project"}, {"formula": "Cs5Te3", "space_group": "I4/m", "share_of_atoms": 0.444, "formation_energy_eV_per_atom": -1.231, "structure_is_from": "the Materials Project"}], "energy_above_that_mixture_meV_per_atom": 5}, "notes_on_the_results": {"notes": ["The crystal lies 47 meV per atom above another structure of this formula, one from the Materials Project in space group Pbam. That structure has a formation energy of −1.103 eV per atom and 43.8 Å³ per atom, and is listed with 8 atoms in its primitive cell. On its own mesh of k-points, that structure's gap is 1.3 eV in r²SCAN+rVV10. The Materials Project or the COD lists a sample in that space group.", "The relaxed crystal is itself among the listed phases, one built by analogy with a form of RbTe.", "No moments survive from a start with parallel spins.", "The band gap is indirect, from M to A. The least direct gap lies at A."], "on_the_method": {"known_error": "On compounds with a large volume per atom in our tests, it missed measured formation enthalpies by 0.06 eV per atom and volumes by 1.7% on average. Its competing phases and elements may have used any of our builds. Put on one zero, their energies agreed within 0.13 meV per atom in nine of ten, but about one magnetic run in fifty ended in another state."}}, "run_times": {"relaxation_and_ground_state": ["The learned potential PET-MAD, first guess at the structure, which DFT may not use (12 atoms): 10 s on 4 vCPUs (AMD EPYC).", "r²SCAN+rVV10 single point, 2 runs (12 atoms, 36 k-points): 37 s and 62 s (spin-polarised) on 4 vCPUs (Intel Xeon).", "r²SCAN+rVV10 relaxation, 3 runs (12 atoms): from 16 s (45 k-points, 6 steps) to 21 s (96 k-points, 5 steps) on 16 vCPUs (Intel Xeon), summing to 57 s.", "r²SCAN+rVV10 single point with band energies, 2 runs (12 atoms, 45 k-points): 12 s (bands at 18 k-points) and 14 s (bands at 45 k-points) on 16 vCPUs (Intel Xeon).", "r²SCAN+rVV10+SOC single point with band energies, 2 runs (12 atoms, 36 k-points): 25 s (bands at 9 k-points) and 27 s (with a search for the band edges over many further k-points) on 16 vCPUs (Intel Xeon).", "Together these used 43 vCPU-minutes."]}}